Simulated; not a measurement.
{"formula": "NbMnSi", "space_group": "Pnma", "property": "magnetic ground state among collinear orders", "method": {"name": "r²SCAN", "program": "dft", "known_error": "On metals of V to Ni other than oxides and halides in our tests, it told rightly whether a magnet has a net moment or is an antiferromagnet in 82 of 96, made strong magnets' net moments 14% too large on average, and gave moments to 13 of 22 that have no magnetic order. Its competing phases and elements may have used any of our builds. Put on one zero, their energies agreed within 0.13 meV per atom in nine of ten, but about one magnetic run in fifty ended in another state."}, "notes": ["The moments are spins alone, and a site's is that within a sphere whose radius is about 0.4 of its atom's shortest bond.", "Moments that are too large can reverse the polarisation's sign, as they do in iron.", "In our tests r²SCAN made most magnetic metals' net moments too large, a few by over half. A weak moment can be several times too large, and even a large one may not be real."], "caution": "Some of these results are doubtful; see the notes after them.", "values": {"magnetic_order": "ferromagnetic", "kind_of_order_is_decided_in_this_method": true, "net_moment_μB_per_formula_unit": 2.12, "magnetisation_T": 0.58, "site_moments_μB": {"Nb": -0.2, "Mn": 2.39, "Si": -0.05}, "spin_polarisation_at_fermi_level_percent": -27, "list_of_orders": [{"order": "parallel spins", "energy_meV_per_magnetic_atom": 0}, {"order": "spins opposed in none of the Mn–Mn pairs at 2.65 Å and all at 4.25 Å", "energy_meV_per_magnetic_atom": 43}, {"order": "spins opposed in none of the Mn–Mn pairs at 2.65 Å and half at 4.25 Å", "energy_meV_per_magnetic_atom": 57}, {"order": "spins opposed in all of the Mn–Mn pairs at 2.65 Å and all at 4.25 Å", "energy_meV_per_magnetic_atom": 69}]}, "structure": {"cell": {"a": 6.351, "b": 3.545, "c": 7.521}, "sites": [["Nb", "4c", 0.0356, 0.25, 0.1737], ["Mn", "4c", 0.137, 0.25, 0.5619], ["Si", "4c", 0.2629, 0.25, 0.8703]], "relaxed_in": "r²SCAN", "starting_structure": "a calculated one from the Open Quantum Materials Database"}, "ground_state": {"method": "r²SCAN", "program": "dft", "energy_above_hull_meV_per_atom": 0}, "notes_on_the_results": {"notes": ["By their coarse meshes of k-points, the list's energies can be several meV off.", "The polarisation is averaged over about 0.1 eV, and is negative since it favours the minority spin.", "This is the lowest state found from 18 collinear starts. The list's distances and energies, per Mn, are from rougher runs with fewer k-points, on the structure relaxed from parallel spins. With the two compared states relaxed and with the full k-points, the best other state lies 41 meV per Mn higher. The list leaves out further states, from +99 up."]}}